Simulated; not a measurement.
{"formula": "CsHoCoSe3", "space_group": "Cmcm", "property": "magnetic ordering temperature, exchange couplings and magnons", "method": {"name": "r²SCAN linear response, with a classical Monte Carlo", "program": "Our DFT code and UppASD 6.0.2", "known_error": "On insulators it came within a fifth of the measured ordering temperature for 10 of 16 in our first test, but within a quarter for only 3 of 11 in a second, where it gave 0.5 to 5 times the measured one."}, "notes": ["The spins are turned slightly, with all the electrons free to relax, and the energy is mapped on E = −Σ J e·e over pairs of unit vectors, so a positive J favours parallel spins.", "The response is on a k-mesh of 48 points, with 252 empty bands and a smearing of 0.05 eV.", "The Curie–Weiss temperature is much rougher than an ordering temperature, and can have the wrong sign where couplings compete.", "A coupling's neighbours are the number of such pairs that an atom of its first site has, on average.", "With the same couplings, quantum spins S would have mean-field and Curie–Weiss temperatures (S + 1)/S times as large as these classical ones.", "The remaining notes are on the crystal's structure and ground state.", "Ho is calculated as trivalent, with its 4f electrons held in the core, so their moment and levels are left out. Its PAW file is pslibrary's, regenerated with an added f projector that was set by agreement with VASP.", "r²SCAN's large moments can open a gap in a chalcogenide or pnictide of Fe, Co or Ni that is really a metal, as FeSe is, though a real gap may also be over twice as wide.", "r²SCAN+rVV10 can choose the wrong magnetic order, or give one to a crystal that really has none."], "caution": "Some of these results are doubtful; see the notes after them.", "values": {"neel_temperature_without_4f_moments_K": 78, "mean_field_temperature_without_4f_moments_K": 172, "curie_weiss_temperature_without_4f_moments_K": -181, "model_keeps_the_order": true, "magnon_bandwidth_meV": 33, "fastest_magnon_speed_km_per_s": 20, "mean_spins_with_what_they_induce_μB": {"Co": 2.85}, "chief_couplings": [{"pair": "Co–Co", "distance_Å": 4.07, "neighbours": 2, "spins": "opposed", "J_meV": -13.7}, {"pair": "Co–Co", "distance_Å": 5.5, "neighbours": 2, "spins": "parallel", "J_meV": -0.9}, {"pair": "Co–Co", "distance_Å": 6.84, "neighbours": 4, "spins": "opposed", "J_meV": -4.5}, {"pair": "Co–Co", "distance_Å": 8.89, "neighbours": 4, "spins": "half opposed", "J_meV": -0.2}]}, "structure": {"cell": {"a": 4.074, "b": 15.809, "c": 10.758}, "sites": [["Cs", "4c", 0, 0.2598, 0.25], ["Ho", "4a", 0, 0, 0], ["Co", "4c", 0, 0.5356, 0.25], ["Se", "4c", 0, 0.9468, 0.25], ["Se", "8f", 0, 0.3824, 0.5618]], "relaxed_in": "r²SCAN+rVV10", "starting_structure": "a calculated one from the Materials Project"}, "ground_state": {"method": "r²SCAN+rVV10", "program": "our DFT code", "energy_above_hull_meV_per_atom": 0, "magnetic_order_without_4f_moments": "antiferromagnetic"}, "notes_on_the_results": {"notes": ["In this calculation it is an insulator. The 4f spins of Ho are left out, since those electrons are held in the core. So these results are for the other spins alone. In the real crystal the 4f spins couple to those, which can change the order, its temperature and its magnons, most where the other spins' own couplings are weak.", "All of one atom's couplings add up to: Co +44.4 meV. In such a sum each counts as positive where it favours this order. The model fades them out between 7 and 14 Å, and each sum is of the faded ones, though the chief couplings are given whole. In the model, parallel spins lie 46 meV per spin above this order, with the structure held.", "In the model this order is stable against every small turn, so no spiral, canting or other order lies lower.", "In one direction its order has next to no stiffness, since its layers or chains are hardly coupled or since couplings cancel, and a lone layer or chain of such spins never quite orders. So the Monte Carlo's figure is only an estimate: the temperature at which the order spreads across the finite sample that was simulated, or across one of its layers. Whether and where the real crystal orders would depend on its anisotropy and on quantum fluctuations, which are left out.", "The magnons are from linear spin-wave theory without anisotropy. The long waves' speed in the slowest direction couldn't be settled."]}, "run_times": {"this_property": ["Our DFT code, r²SCAN single point (24 atoms, 24 k-points, spin-polarised, light settings): 17 s on 16 vCPUs (AMD EPYC).", "Our DFT code, r²SCAN single point with exchange couplings (24 atoms, 48 k-points, spin-polarised): 6.5 min on 32 vCPUs (AMD EPYC).", "UppASD, classical Heisenberg Monte Carlo temperature scan with the model's ground state and spin waves (4 spins and 140 couplings per cell, supercells of some thousands of spins): 86 s on 16 vCPUs (AMD EPYC).", "Together these used 4.0 vCPU-hours."]}}